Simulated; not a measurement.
{"formula": "CsNp2Se6", "space_group": "C2/m", "property": "magnetic ground state among collinear orders", "method": {"name": "r²SCAN+rVV10", "program": "dft", "known_error": "On compounds of Ce, Yb and the actinides in our tests, it told rightly whether a magnet has a net moment or is an antiferromagnet in 29 of 41, and gave moments to 30 of 43 that have no magnetic order."}, "notes": ["The moments are spins alone, and a site's is that within a sphere whose radius is about 0.4 of its atom's shortest bond.", "A label such as Se1 counts that element's sites, in the structure's order.", "The values with spin–orbit coupling rest on a further run, with no atom moved and the spins started along c. All the others leave it out. A small change in an actinide's spin doesn't show that the coupling matters little.", "The polarisation is averaged over about 0.1 eV.", "A partly filled 5f shell has several states in r²SCAN, and a calculation can end in one that is up to 0.1 eV per atom above the lowest, with another gap and another ranking of the magnetic orders. An order of the 5f electrons can distort a crystal far more here than it really does: in our tests it strained a cubic one by 3.5%.", "The moments on neptunium are the spins alone, without the orbital moment, which opposes the spin and is usually as large or larger. The real moments on neptunium, and their order, may be quite different, or they may vanish.", "r²SCAN+rVV10 can give a metal moments that are too large, or that the real one lacks, and can choose the wrong order."], "caution": "Some of these results are doubtful; see the notes after them.", "structure": {"cell": {"a": 23.76, "b": 4.179, "c": 5.623, "beta": 94.39}, "sites": [["Cs", "2a", 0, 0, 0], ["Np", "4i", 0.1894, 0, 0.2323], ["Se", "4i", 0.2255, 0, 0.739], ["Se", "4i", 0.3777, 0, 0.0288], ["Se", "4i", 0.3937, 0, 0.6144]], "relaxed_in": "r²SCAN+rVV10", "starting_structure": "a calculated one from the Materials Project"}, "values": {"magnetic_order": "ferromagnetic", "kind_of_order_is_decided_in_this_method": false, "net_moment_μB_per_formula_unit": 7.0, "magnetisation_T": 0.29, "site_moments_μB": {"Np": 3.44, "Se1": -0.12, "Se2": -0.04}, "spin_polarisation_at_fermi_level_percent": 100, "whole_band_gap_of_the_insulating_spin_eV": 1.59, "with_spin_orbit": {"sizes_of_spin_moments_μB": {"Np": 3.27}, "net_spin_moment_μB_per_formula_unit": 6.75}, "without_it_on_the_same_k_points": {"sizes_of_spin_moments_μB": {"Np": 3.44}, "net_spin_moment_μB_per_formula_unit": 7.0}, "list_of_orders_from_another_structure_or_filling": [{"order": "spins opposed in none of the Np–Np pairs at 4.18 Å, half at 4.51 Å, all at 5.68 Å and none at 9.10 Å", "energy_meV_per_magnetic_atom": -24}, {"order": "spins opposed in none of the Np–Np pairs at 4.18 Å, half at 4.51 Å, all at 5.68 Å and all at 9.10 Å", "energy_meV_per_magnetic_atom": -24}, {"order": "parallel spins", "energy_meV_per_magnetic_atom": 0}, {"order": "spins opposed in all of the Np–Np pairs at 4.18 Å, half at 4.51 Å, none at 5.68 Å and none at 9.10 Å", "energy_meV_per_magnetic_atom": 29}]}, "ground_state": {"method": "r²SCAN+rVV10", "program": "dft", "energy_above_hull_meV_per_atom": 16}, "notes_on_the_results": {"notes": ["By their coarse meshes of k-points, the list's energies can be several meV off.", "The crystal's relaxation began in space group Immm with 9 atoms in the primitive cell, and didn't keep that symmetry.", "The crystal lies 16 meV per atom above another structure of this formula, one built by analogy with a form of KNp₂Se₆, in space group Immm.", "The magnetic order is undecided, since an order that lay near or below parallel spins in rougher runs has no final run on this structure. The values are for the lowest that has one. The pairs that Se bridges at over 140° are Np–Se–Np at 5.62 Å (146°).", "This is the lowest state found from ten collinear starts. The list's distances and energies, per Np, are from rougher runs with fewer k-points, on the structure to which parallel spins first relaxed. With the two compared states relaxed and with the full k-points, the best other state lies 16.5 meV per Np higher. The list leaves out further states, from +29 up.", "Parallel spins gain 63 meV per Np by a distortion that changes the crystal's symmetry, to which an opposed order led. Much of that gain may come from another filling of the f orbitals, and not from the atoms' moves.", "Another order, which lay 24 meV per Np below parallel spins in the rougher runs, has no final run on this state's structure. So their lead may be smaller.", "The list is from before parallel spins gained 63 meV per Np, so its differences hold much of that gain, and aren't couplings of the spins.", "It is a half-metal, with its gap in the minority spin. r²SCAN puts the filled 5f levels of neptunium too high and the empty ones too low, which can close a gap, and then makes its magnetic order and spin polarisation unreliable."]}}